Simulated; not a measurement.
{"formula": "Li6MgCl8", "space_group": "Fm-3m", "property": "refractive index and optical absorption", "method": {"name": "r²SCAN by independent particles, moved to HSE06's gap, without excitons, local fields, phonons or spin–orbit coupling", "program": "dft", "known_error": "In our tests on 54 crystals with direct gaps over 1.2 eV, it missed the refractive index measured below the gap by 3% on average, while Abbe numbers were about a quarter too high, and absorption near the edge was often only half the measured."}, "notes": ["The onsets rest on HSE06's gap, which is too narrow in such halides, and leave out excitons, which lower a real edge and so take back part of that error. In our tests on five, that gap lay from 1.5 eV under the measured edge of absorption to 0.3 above it.", "The remaining notes are on the crystal's structure and ground state.", "The gap of a halide in r²SCAN is typically 25 to 35% too narrow, by our tests."], "values": {"refractive_index_at_long_wavelengths": 1.7, "electronic_permittivity": 2.89, "refractive_index_at_589_nm": 1.72, "abbe_number": 52, "onset_of_direct_absorption_at_1_per_μm_eV": 7.52, "onset_above_band_gap_eV": 0.01, "onset_of_direct_absorption_at_10_per_μm_eV": 8.29, "direct_absorption_at_589_nm_per_μm": 0, "efficiency_of_an_ideal_solar_cell_0.5_μm_thick_by_direct_absorption_percent": 0.0}, "structure": {"cell": {"a": 10.269}, "sites": [["Li", "24d", 0, 0.25, 0.25], ["Mg", "4a", 0, 0, 0], ["Cl", "8c", 0.25, 0.25, 0.25], ["Cl", "24e", 0.2422, 0, 0]], "relaxed_in": "r²SCAN", "starting_structure": "a calculated one, made by putting other elements into a structure from the Materials Project or the Crystallography Open Database and relaxing it with the learned potential PET-OMat"}, "ground_state": {"method": "r²SCAN", "program": "dft", "energy_above_hull_meV_per_atom": 0, "magnetic_order": "none"}, "notes_on_the_results": {"notes": ["Every transition is moved up by 0.54 eV, which makes the least direct gap 7.51 eV, as in HSE06. That is also its band gap, to within 0.02 eV.", "The transition across r²SCAN's least direct gap, at Γ, is allowed: its Kane energy 2|p|²/m is 10.35 eV, as a mean over polarisations. That is summed over the 3 transitions within about 0.03 eV of the lowest.", "Up to 15 eV, the mean ε₂, smoothed by 0.1 eV, has peaks of 7.1 at 10.4 eV and 6.9 at 11.6 eV."]}, "run_times": {"this_property": ["HSE06 single point with band energies (15 atoms, 3×3×3 k-mesh, bands at 4 k-points): 18 s on 16 vCPUs (Intel Xeon).", "r²SCAN single point with independent-particle optics (15 atoms, 4×4×4 k-mesh, 104 bands, k·p interpolation between the k-points): 43 s on 4 vCPUs (Intel Xeon).", "r²SCAN single point with independent-particle optics (15 atoms, 4×4×4 k-mesh, 1 k-point for the optics, 40 empty bands): 9 s on 4 vCPUs (Intel Xeon).", "Together these used 8.3 vCPU-minutes."]}}